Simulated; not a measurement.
{"formula": "Ba3Pd2Sn3", "space_group": "Cmcm", "property": "orbital make-up of the electronic states", "method": {"name": "r²SCAN, with Löwdin's projections of the states", "program": "our DFT code", "known_error": "In our tests on 61 crystals, our DFT code and VASP agreed within 0.05 eV on a centre and 1 point on a share nine times in ten, but another choice of orbitals often changes a share by 10 to 60% of itself, and typically moves a centre by 0.1 eV, or by 0.3 for an early metal's d and 0.7 for a metal's p."}, "notes": ["Our DFT code projects the states on free atoms' orbitals, made orthogonal by Löwdin's method, and our own script averages over energy, so counts and shares are approximate.", "A shell's centre is the mean energy of the middle 80% of its filled states, over all its element's atoms, and its marks are the means around their 10% and 90% points. Its count includes its share of the bonds, so a formally empty shell has one too.", "Energies are from the Fermi level, and states are counted down to −12 eV, or −17 for Ba 5p, Sn 5s and Sn 5p. A shell may have gaps between its marks, so its centre is a mean and needn't be a level. Weight in a distant band can pull a mark far out, and the centre too.", "Densities of states are of both spins, and are converged to about 5%, except beside narrow peaks and in dips. Those at the Fermi level are averaged over about 0.1 eV, so beside a steep edge they take in its tail.", "The rest of the states lies in shells that aren't named, such as most elements' outer s, or in no orbital, as between the atoms. Most metals' empty p shells aren't projected on, so their neighbours' counts and shares take in part of that weight.", "The empty d shell of Ba is projected on for the shares, and not for the counts.", "The d shell of Ba is wide enough to take in part of the neighbours' states, so its weight at the Fermi level can be too high.", "These states are calculated without spin–orbit coupling, which would split Ba 5p and Sn 5p."], "structure": {"cell": {"a": 4.646, "b": 12.33, "c": 17.473}, "sites": [["Ba", "4c", 0, 0.1722, 0.25], ["Ba", "8f", 0, 0.4652, 0.1068], ["Pd", "8f", 0, 0.2351, 0.6114], ["Sn", "4c", 0, 0.8747, 0.25], ["Sn", "8f", 0, 0.1865, 0.041]], "relaxed_in": "r²SCAN", "starting_structure": "a calculated one from the Alexandria database"}, "values": {"filled_shells": {"Ba 5p": {"electrons_per_atom": 6.0, "centre_eV": -13.95, "lower_mark_eV": -14.3, "upper_mark_eV": -13.7}, "Pd 4d": {"electrons_per_atom": 9.5, "centre_eV": -2.89, "lower_mark_eV": -3.7, "upper_mark_eV": -1.8}, "Sn 5s": {"electrons_per_atom": 1.6, "centre_eV": -7.04, "lower_mark_eV": -8.8, "upper_mark_eV": -3.2}, "Sn 5p": {"electrons_per_atom": 3.3, "centre_eV": -1.89, "lower_mark_eV": -4.9, "upper_mark_eV": -0.3}}, "states_at_the_fermi_level_per_eV_per_atom": 0.46, "mean_states_per_eV_per_atom_in_ranges_from_the_fermi_level": {"−1.5 to 0 eV": 0.68, "−0.3 to 0 eV": 0.56, "0 to 0.3 eV": 0.44, "0 to 1.5 eV": 0.58}, "shares_at_the_fermi_level_percent": {"Sn 5p": 47, "Ba 5d": 33, "Pd 4d": 13, "Sn 5s": 1, "the rest": 6}, "states_at_the_fermi_level_per_eV_per_atom_of_its_element": {"Ba 5d": 0.4, "Pd 4d": 0.24, "Sn 5s": 0.011, "Sn 5p": 0.58}}, "ground_state": {"method": "r²SCAN", "program": "our DFT code", "energy_above_hull_meV_per_atom": 87, "magnetic_order": "none"}, "notes_on_the_results": {"notes": ["Within 1.5 eV of the Fermi level the density of states, per eV and atom and averaged over about 0.1 eV, is highest (0.86) at −0.70 eV. It stays above half of that from −1.88 to +0.28 eV, which reaches beyond those 1.5 eV. Within 1.5 eV of the Fermi level it is lowest (0.43) at +0.35 eV."]}, "run_times": {"this_property": ["Our DFT code, r²SCAN single point with density of states, 2 runs (16 atoms, 192 k-points, 900-point k-mesh for the density of states): 1.7 to 1.8 min each on 16 vCPUs (Intel Xeon).", "Of these, the runs added for the analysis of the shells (methods run: r²SCAN) used 29 vCPU-minutes.", "Of these, the runs added for the analysis of the Fermi level (methods run: r²SCAN) used 27 vCPU-minutes.", "A calculation may also rest on runs that weren't added for it."]}}